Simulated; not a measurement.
{"formula": "CuGaS2", "space_group": "I-42d", "property": "relaxed structure and ground state", "method": {"name": "vdW-DF2", "program": "VASP 6.6.1", "in_general": "The crystal is relaxed with density functional theory in VASP, a plane-wave PAW code, using vdW-DF2, a nonlocal van der Waals functional, with spin. DFT starts from a learned potential's guess (PET-MAD or PET-OMat) where that lies near the starting structure, and from the starting structure too where the guess goes far. A few collinear magnetic orders are tried wherever a moment survives, and the relaxation keeps the starting symmetry unless such an order lowers it. All this is at 0 K, for perfectly ordered crystals, without zero-point energy, spin–orbit coupling or a Hubbard U. VASP gives the energies, forces and stresses, and our own optimiser moves the atoms and the cell, with the stress corrected for the finite cutoff."}, "values": {"volume_Å3_per_atom": 20.92, "density_g_per_cm3": 3.92, "formation_energy_eV_per_atom": -0.641, "band_gap_eV": 0.19, "least_direct_gap_eV": 0.19, "magnetic_order": "none"}, "structure": {"cell": {"a": 5.536, "c": 10.921}, "sites": [["Cu", "4a", 0, 0, 0], ["Ga", "4b", 0, 0, 0.5], ["S", "8d", 0.252, 0.25, 0.125]], "relaxed_in": "vdW-DF2", "starting_structure": "a measured one from the Crystallography Open Database", "before_relaxation": {"space_group": "I-42d", "cell": {"a": 5.347, "c": 10.474}, "sites": [["Cu", "4a", 0, 0, 0], ["Ga", "4b", 0, 0, 0.5], ["S", "8d", 0.2538, 0.25, 0.125]]}}, "measured": ["Measured at an unlisted temperature: a = 5.347 Å and c = 10.474 Å (Abrahams and Bernstein, The Journal of Chemical Physics, 1973; COD 9009886). The relaxed volume is 11.8% larger. In the measured cell, the relaxed fractional coordinates put every atom within 0.01 Å of its measured place."], "notes_on_the_results": {"notes": ["Relaxed CuGaS₂: space group I-42d, 8 atoms in the primitive cell, 20.92 Å³ per atom, 3.92 g/cm³", "Neighbours: Cu has 4 S at 2.39 Å [CuS₄ tetrahedron]. Ga has 4 S at 2.38 Å [GaS₄ tetrahedron]. S has 2 Ga at 2.38 Å and 2 Cu at 2.39 Å. The shortest Cu–Cu distance is 3.89 Å, Cu–Ga 3.89 Å and Ga–Ga 3.89 Å.", "Formation energy: −0.641 eV per atom, from fcc Cu (space group Fm-3m), α-Ga (space group Cmce) and orthorhombic S₈ (space group Fddd).", "Magnetism: no moments survive from a start with parallel spins.", "Band gap (vdW-DF2): 0.19 eV, direct, at Γ."]}, "run_times": {"this_calculation": ["VASP, vdW-DF2 single point, 3 runs (8 atoms): from 28 s (128 k-points) to 39 s (147 k-points) on 16 vCPUs, summing to 97 s.", "The learned potential PET-OMat, finite-difference Hessian to precondition DFT's relaxation (8 atoms): 11 s on 4 vCPUs (AMD EPYC).", "VASP, vdW-DF2 relaxation (8 atoms, 75 k-points, 3 steps): 57 s on 16 vCPUs (Intel Xeon).", "VASP, vdW-DF2 single point with band energies (8 atoms, 147 k-points, bands at 96 k-points): 61 s on 16 vCPUs (Intel Xeon).", "Together these used 58 vCPU-minutes."]}}